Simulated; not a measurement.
{"formula": "Ba3B6O11F2", "space_group": "P2_1", "property": "Seebeck coefficient against doping and temperature", "of": {"carriers": "electrons"}, "method": {"name": "Boltzmann equation at a constant relaxation time, on HSE06's bands with spin–orbit coupling, as our own script fitted them to its levels and r²SCAN's", "program": "The DFT code and BoltzTraP2 26.3.1", "known_error": "In our only tests with gaps over 1 eV in r²SCAN, on three oxides and TiCoSb, whose gaps reach 2.2 eV, it fell short of all 14 measured coefficients, typically by a third. Our checks add no k-points between the lines that a note describes, so a value can occasionally be off by several times what they show, above all where many bands cross near an edge, as in a supercell."}, "notes": ["Each mass is that of one parabolic band with as many electrons and the same conductivity or Seebeck coefficient.", "The values without an axis are for grains of all orientations side by side. In so low a symmetry the axes are the conductivity's principal ones, which are found anew at each doping and temperature.", "While one sign of carrier conducts, the coefficient depends on how the relaxation time changes with energy, and not on its length. The second set of values has scattering in proportion to the density of states, which in doped crystals missed measurements by more, nearly always falling short, and sometimes had the wrong sign.", "The highest power factor is sought among the dopings of 10¹⁷ to 10²¹ per cm³ that give the coefficient the carriers' own sign, and leave the Fermi level within 0.5 eV of the gap.", "Doping only moves the Fermi level in the static crystal's bands, which is crude at 10²¹ per cm³. Phonon drag and polarons are left out, and whether the crystal can be so doped or so heated isn't calculated.", "The remaining notes are on the crystal's structure and ground state.", "The gap in r²SCAN is typically 20 to 30% too narrow, by our tests."], "structure": {"cell": {"a": 6.571, "b": 8.521, "c": 9.696, "beta": 101.27}, "sites": [["Ba", "2a", 0.0054, 0, 0.2398], ["Ba", "2a", 0.4363, 0.1537, 0.9649], ["Ba", "2a", 0.4383, 0.6465, 0.4578], ["B", "2a", 0.0052, 0.3202, 0.4524], ["B", "2a", 0.0791, 0.6274, 0.1358], ["B", "2a", 0.0821, 0.8528, 0.9338], ["B", "2a", 0.0916, 0.0959, 0.6349], ["B", "2a", 0.289, 0.3818, 0.2026], ["B", "2a", 0.3091, 0.8596, 0.7335], ["O", "2a", 0.0067, 0.6761, 0.2648], ["O", "2a", 0.0538, 0.4765, 0.4483], ["O", "2a", 0.0578, 0.022, 0.9584], ["O", "2a", 0.1164, 0.2917, 0.1582], ["O", "2a", 0.1214, 0.773, 0.0692], ["O", "2a", 0.1415, 0.2207, 0.535], ["O", "2a", 0.1765, 0.7612, 0.6237], ["O", "2a", 0.2618, 0.8214, 0.8687], ["O", "2a", 0.2841, 0.5414, 0.1864], ["O", "2a", 0.2876, 0.0241, 0.6958], ["O", "2a", 0.4704, 0.307, 0.2637], ["F", "2a", 0.3583, 0.4359, 0.8874], ["F", "2a", 0.3675, 0.933, 0.3863]], "relaxed_in": "r²SCAN", "starting_structure": "a measured one from the Crystallography Open Database"}, "values": {"net_doping_per_cm3": [1e+18, 1e+19, 1e+20, 1e+21], "seebeck_coefficient_microvolt_per_K": {"300 K": [-435, -242, -86, -15], "600 K": [-526, -330, -149, -39], "900 K": [-584, -386, -198, -64]}, "seebeck_coefficient_with_scattering_by_density_of_states_microvolt_per_K": {"300 K": [-387, -196, -51, 60], "600 K": [-472, -276, -97, 49], "900 K": [-522, -325, -136, 27]}, "seebeck_coefficient_by_axis_microvolt_per_K": {"best conducting": {"300 K": [-435, -243, -86, -38], "600 K": [-526, -329, -148, -60], "900 K": [-582, -385, -196, -79]}, "second": {"300 K": [-436, -243, -86, -4], "600 K": [-528, -332, -152, -35], "900 K": [-591, -394, -207, -64]}, "third": {"300 K": [-435, -242, -85, 6], "600 K": [-524, -328, -146, -15], "900 K": [-578, -380, -191, -40]}}, "conductivity_over_relaxation_time_1e18_per_ohm_m_s": {"300 K": [0.042, 0.42, 3.9, 18], "600 K": [0.038, 0.38, 3.5, 17], "900 K": [0.031, 0.31, 2.9, 14]}, "conductivity_over_relaxation_time_by_axis_1e18_per_ohm_m_s": {"best conducting": {"300 K": [0.048, 0.47, 4.4, 22], "600 K": [0.043, 0.43, 4.0, 19], "900 K": [0.035, 0.35, 3.2, 17]}, "second": {"300 K": [0.041, 0.41, 3.8, 18], "600 K": [0.038, 0.37, 3.5, 17], "900 K": [0.032, 0.31, 2.9, 15]}, "third": {"300 K": [0.038, 0.37, 3.4, 14], "600 K": [0.034, 0.34, 3.1, 13], "900 K": [0.027, 0.27, 2.5, 11]}}, "fermi_level_above_the_conduction_band_bottom_eV": {"300 K": [-0.07, 0.0, 0.11, 0.39], "600 K": [-0.19, -0.07, 0.09, 0.36], "900 K": [-0.34, -0.16, 0.04, 0.32]}, "conductivity_mass_in_electron_masses": {"300 K": [0.67, 0.67, 0.73, 1.6], "600 K": [0.74, 0.74, 0.8, 1.7], "900 K": [0.9, 0.9, 0.99, 2.0]}, "seebeck_mass_in_electron_masses": {"300 K": [0.64, 0.64, 0.65, 0.5], "600 K": [0.64, 0.65, 0.65, 0.66], "900 K": [0.67, 0.67, 0.68, 0.72]}, "highest_power_factor_over_relaxation_time_1e10_W_per_m_K2_s": {"300 K": 3.2, "600 K": 7.8, "900 K": 12}, "doping_at_that_power_factor_per_cm3": {"300 K": 4e+19, "600 K": 1e+20, "900 K": 2e+20}, "seebeck_coefficient_at_that_power_factor_microvolt_per_K": {"300 K": -135, "600 K": -151, "900 K": -165}, "gap_of_these_bands_eV": 7.08}, "ground_state": {"method": "r²SCAN", "program": "dft", "energy_above_hull_meV_per_atom": 0, "magnetic_order": "none"}, "notes_on_the_results": {"notes": ["The bands are r²SCAN's, corrected by a fit to HSE06's own levels at 36 k-points. Near the edges the fit misses a point that is left out of it by about 1 meV, on average.", "The bands have a gap of 7.08 eV, against a gap of 5.94 eV in r²SCAN with spin–orbit coupling.", "Within 0.3 eV of their bottom, the conduction bands have minima at Γ (one valley).", "The sums count the calculated bands' states within 1.2 eV of the band edges, with BoltzTraP2's limit on the Fermi function's argument (fd._FD_XMAX) set to 60. For the second set, our script finds the mean squared velocity at each energy in bins of 0.005 meV, on up to eight randomly shifted k-meshes.", "BoltzTraP2 interpolated the bands from 325 k-points that symmetry leaves distinct, and misses further points near the edges by about 1 meV. The crystal's lattice planes lie up to 9.5 Å apart, so each k-point near a band edge was put on a line of 12 across the zone, at right angles to those planes. As a check, the sums were repeated with lines of half as many, and with a Fourier series that is smoother from one line to the next, each time with other random shifts. That changes the given tables of Seebeck coefficients and conductivities by 2% or less, with a coefficient's size taken as at least 86 μV/K and at most 500."]}, "run_times": {"this_property": ["r²SCAN+SOC single point with band energies, 6 runs (44 atoms, 24 k-points): from 46 s (bands at 5 k-points) to 2.4 min (bands at 58 k-points) on 16 vCPUs (AMD EPYC), summing to 7.5 min.", "Gaussian-process model of a hybrid's correction to the bands, 3 runs: 1 to 2 s each on 4 vCPUs (AMD EPYC), summing to 5 s.", "HSE06+SOC single point with band energies, 5 runs (44 atoms, 12 k-points, bands at 6 k-points, light settings): 3.1 to 4.6 min each on 32 vCPUs (AMD EPYC), summing to 20 min.", "r²SCAN+SOC single point with band energies, 5 runs (44 atoms, 24 k-points): from 2.8 min to 7.5 min (both of those: bands at 48 k-points) on 16 vCPUs (Intel Xeon), summing to 20 min.", "BoltzTraP2, band interpolation and Boltzmann transport, 3 runs (44 atoms, 44 bands): from 46 s (208 irreducible k-points) to 63 s (325 irreducible k-points) on 4 vCPUs (AMD EPYC), summing to 2.8 min.", "BoltzTraP2, band interpolation and search for valleys (44 atoms, 44 bands, 90 irreducible k-points): 4 s on 4 vCPUs (AMD EPYC).", "Together these used 18 vCPU-hours."]}}